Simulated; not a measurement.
{"formula": "CaMg3Si4O12", "space_group": "C2", "property": "Bader charges", "method": {"name": "r²SCAN, with Bader's analysis of the density", "program": "our DFT code", "known_error": "In our tests on over 100 crystals, our DFT code's and VASP's mean charges of an element differed by 0.01 e in the median, and by about 0.3 e at most, in perchlorates, where our DFT code's match a calculation with all the electrons."}, "notes": ["Sites are numbered by element in the order of the structure's list, and are given only where an element's atoms differ by 0.05 e or more.", "A Bader charge is not an oxidation state: in a salt it's usually smaller, and in an alloy it also counts how the atoms share the space.", "Our own script averages the atoms' charges, and gives any maximum of the density on a bond between two like atoms of a non-metal or metalloid to those atoms.", "The remaining notes are on the crystal's structure and ground state.", "The gap in r²SCAN is typically 20 to 30% too narrow, by our tests."], "structure": {"cell": {"a": 9.721, "b": 8.889, "c": 5.247, "beta": 107.2}, "sites": [["Ca", "2a", 0, 0.0005, 0], ["Mg", "2a", 0, 0.6086, 0], ["Mg", "2b", 0, 0.447, 0.5], ["Mg", "2b", 0, 0.7966, 0.5], ["Si", "4c", 0.2068, 0.2908, 1.0033], ["Si", "4c", 0.2103, 0.1064, 0.5109], ["O", "4c", 0.1157, 0.6105, 0.3944], ["O", "4c", 0.1199, 0.7896, 0.8969], ["O", "4c", 0.1231, 0.4432, 0.8887], ["O", "4c", 0.1388, 0.9467, 0.4226], ["O", "4c", 0.1476, 0.2179, 0.2443], ["O", "4c", 0.1495, 0.1699, 0.7521]], "relaxed_in": "r²SCAN", "starting_structure": "a calculated one from the Materials Project"}, "values": {"mean_charges_e": {"Ca": 1.62, "Mg": 1.77, "Si": 3.32, "O": -1.69}, "charges_of_unlike_sites_e": {"O1": -1.71, "O2": -1.67, "O3": -1.68, "O4": -1.65, "O5": -1.7, "O6": -1.71}, "mean_basin_volumes_Å3": {"Ca": 11.2, "Mg": 4.9, "Si": 2.8, "O": 15.0}}, "ground_state": {"method": "r²SCAN", "program": "our DFT code", "energy_above_hull_meV_per_atom": 16, "magnetic_order": "none"}, "run_times": {"this_property": ["Our DFT code, r²SCAN single point with Bader charges (20 atoms, 175 k-points): 12 s on 16 vCPUs (AMD EPYC)."]}}